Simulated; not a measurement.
{"formula": "Li5NCl2", "space_group": "R-3m", "property": "Seebeck coefficient against doping and temperature", "of": {"carriers": "holes"}, "method": {"name": "Boltzmann equation at a constant relaxation time, on HSE06's bands with spin–orbit coupling, as our own script fitted them to its levels and r²SCAN's", "program": "The DFT code and BoltzTraP2 26.3.1", "known_error": "In our only tests with gaps over 1 eV in r²SCAN, on three oxides and TiCoSb, whose gaps reach 2.2 eV, it fell short of all 14 measured coefficients, typically by a third. Our checks add no k-points between the lines that a note describes, so a value can occasionally be off by several times what they show, above all where many bands cross near an edge, as in a supercell."}, "notes": ["Each mass is that of one parabolic band with as many holes and the same conductivity or Seebeck coefficient.", "While one sign of carrier conducts, the coefficient depends on how the relaxation time changes with energy, and not on its length. The second set of values has scattering in proportion to the density of states, which in doped crystals missed measurements by more, nearly always falling short, and sometimes had the wrong sign.", "The highest power factor is sought among the dopings of 10¹⁷ to 10²¹ per cm³ that give the coefficient the carriers' own sign, and leave the Fermi level within 0.5 eV of the gap.", "Doping only moves the Fermi level in the static crystal's bands, which is crude at 10²¹ per cm³. Phonon drag and polarons are left out, and whether the crystal can be so doped or so heated isn't calculated.", "The remaining notes are on the crystal's structure and ground state.", "The gap in r²SCAN is typically 20 to 30% too narrow, by our tests."], "caution": "Some of these results are doubtful; see the notes after them.", "values": {"net_doping_per_cm3": [1e+18, 1e+19, 1e+20, 1e+21], "seebeck_coefficient_microvolt_per_K": {"300 K": [628, 430, 232, 56], "600 K": [688, 490, 292, 100], "900 K": [723, 525, 327, 132]}, "seebeck_coefficient_with_scattering_by_density_of_states_microvolt_per_K": {"300 K": [618, 420, 225, 50], "600 K": [680, 481, 283, 91], "900 K": [711, 513, 314, 117]}, "seebeck_coefficient_by_axis_microvolt_per_K": {"a": {"300 K": [628, 430, 232, 56], "600 K": [688, 490, 292, 100], "900 K": [723, 525, 327, 132]}, "c": {"300 K": [null, null, null, null], "600 K": [null, null, null, null], "900 K": [null, null, null, null]}}, "conductivity_over_relaxation_time_1e18_per_ohm_m_s": {"300 K": [0.02, 0.2, 2.0, 19], "600 K": [0.02, 0.2, 2.0, 19], "900 K": [0.019, 0.19, 1.9, 18]}, "conductivity_over_relaxation_time_by_axis_1e18_per_ohm_m_s": {"a": {"300 K": [0.03, 0.3, 3.0, 29], "600 K": [0.029, 0.29, 2.9, 28], "900 K": [0.028, 0.28, 2.8, 27]}, "c": {"300 K": [null, null, null, null], "600 K": [null, null, null, null], "900 K": [null, null, null, null]}}, "fermi_level_below_the_valence_band_top_eV": {"300 K": [-0.13, -0.07, -0.01, 0.13], "600 K": [-0.31, -0.19, -0.06, 0.12], "900 K": [-0.49, -0.32, -0.13, 0.11]}, "conductivity_mass_in_electron_masses": {"300 K": [1.4, 1.4, 1.4, 1.5], "600 K": [1.4, 1.4, 1.4, 1.5], "900 K": [1.5, 1.5, 1.5, 1.6]}, "seebeck_mass_in_electron_masses": {"300 K": [2.8, 2.8, 2.7, 1.9], "600 K": [2.3, 2.3, 2.2, 1.8], "900 K": [2.0, 2.0, 1.9, 1.7]}, "highest_power_factor_over_relaxation_time_1e10_W_per_m_K2_s": {"300 K": 12, "600 K": 23, "900 K": 33}, "doping_at_that_power_factor_per_cm3": {"300 K": 2e+20, "600 K": 4e+20, "900 K": 6e+20}, "seebeck_coefficient_at_that_power_factor_microvolt_per_K": {"300 K": 168, "600 K": 171, "900 K": 173}, "gap_of_these_bands_eV": 3.12}, "structure": {"cell": {"a": 3.623, "c": 28.568}, "sites": [["Li", "3a", 0, 0, 0], ["Li", "6c", 0, 0, 0.1741], ["Li", "6c", 0, 0, 0.4333], ["N", "3b", 0, 0, 0.5], ["Cl", "6c", 0, 0, 0.2817]], "relaxed_in": "r²SCAN", "starting_structure": "a calculated one from the Materials Project"}, "ground_state": {"method": "r²SCAN", "program": "dft", "energy_above_hull_meV_per_atom": 0, "magnetic_order": "none"}, "notes_on_the_results": {"notes": ["The bands are r²SCAN's, corrected by a fit to HSE06's own levels at 58 k-points. Near the edges the fit misses a point that is left out of it by about 1 meV, on average.", "The bands have a gap of 3.12 eV, against a gap of 2.55 eV in r²SCAN with spin–orbit coupling.", "Within 0.3 eV of their top, the valence bands have maxima at the zone-boundary point k = (0, 0, 1.5) (one valley, shared by 2 bands). Here k is in the reciprocal axes of the conventional cell. Valleys with a barrier of under 15 meV between them count as one. Where two bands cross, the interpolation can make the crossing look like a valley.", "The sums count the calculated bands' states within 1.2 eV of the band edges, with BoltzTraP2's limit on the Fermi function's argument (fd._FD_XMAX) set to 60. For the second set, our script finds the mean squared velocity at each energy in bins of 0.005 meV, on up to eight randomly shifted k-meshes.", "BoltzTraP2 interpolated the bands from 436 k-points that symmetry leaves distinct, and misses further points near the edges by about 1 meV. The crystal's lattice planes lie up to 9.5 Å apart, so each k-point near a band edge was put on a line of 12 across the zone, at right angles to those planes. As a check, the sums were repeated with lines of half as many, and with a Fourier series that is smoother from one line to the next, each time with other random shifts. That changes the given tables of Seebeck coefficients and conductivities by 5% or less, with a coefficient's size taken as at least 86 μV/K and at most 500. Any that it changes by over 5%, or doesn't give, is null, as is an axis's coefficient wherever its conductivity is. So is any mass or power factor that rests on one, or itself changes by over 10%, or whose best doping isn't settled. The values along an axis are null wherever it conducts under 2% as well as the best, since the fit's errors of a few meV can exceed the bands' own dispersion along it.", "The values without an axis are for grains of all orientations side by side. It can conduct under 5% as well along c as it does at best, so the coefficient there is of little use."]}, "run_times": {"this_property": ["r²SCAN+SOC single point with band energies, 3 runs (8 atoms, 100 k-points): from 5 s (bands at 49 k-points) to 11 s (bands at 112 k-points) on 16 vCPUs (AMD EPYC), summing to 24 s.", "r²SCAN+SOC single point with band energies, 2 runs (8 atoms, 100 k-points): 8 s (bands at 10 k-points) and 9 s (bands at 3 k-points) on 4 vCPUs (Intel Xeon).", "Gaussian-process model of a hybrid's correction to the bands, 3 runs: 2 s each on 4 vCPUs (AMD EPYC), summing to 6 s.", "HSE06+SOC single point with band energies, 2 runs (8 atoms, 50 k-points, light settings): 23 s (bands at 20 k-points) and 34 s (bands at 28 k-points) on 16 vCPUs (AMD EPYC).", "r²SCAN+SOC single point with band energies, 2 runs (8 atoms, 100 k-points): 17 s (bands at 145 k-points) and 18 s (bands at 146 k-points) on 16 vCPUs (Intel Xeon).", "BoltzTraP2, band interpolation and Boltzmann transport, 3 runs (8 atoms, 4 bands): from 10 s (300 irreducible k-points) to 12 s (436 irreducible k-points) on 4 vCPUs (AMD EPYC), summing to 32 s.", "BoltzTraP2, band interpolation and search for valleys (8 atoms, 4 bands, 151 irreducible k-points): 4 s on 4 vCPUs (AMD EPYC).", "Together these used 35 vCPU-minutes."]}}